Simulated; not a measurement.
{"formula": "Sr2Hf3O8", "space_group": "C2/m", "property": "point defect", "of": {"defect": "Li on Sr's site"}, "method": {"name": "HSE06 supercell at one k-point, with the atoms held where r²SCAN left them after a search in PBEsol, and corrected for its size", "program": "VASP 6.6.1, with our DFT code for the band gap and the permittivities, and pydefect 0.10.1 for the correction", "known_error": "Only two deep acceptors' levels were checked, which were 0.06 and 0.13 eV deeper than measured; it binds localised holes less deeply than our study in r²SCAN, by up to 2 eV in the widest gaps."}, "notes": ["Charges from +3 to −1 were calculated, in a supercell of 65 atoms whose images lie 9.9 Å apart. There, at one mean-value k-point, away from Γ, VASP relaxed 14 defect structures with PBEsol, and then, with r²SCAN, the best at each charge that the defect held. A relaxation stops, often at its first step in the second functional, once it is predicted to gain under 4 meV more in the first or 8 meV in the second, and that gain is counted. One that runs out of steps may have up to 50 meV left. The size correction (after Kumagai and Oba) uses a static permittivity of 9.4 to 17.6 by axis.", "VASP then ran HSE06 on three of the defect's structures and on the perfect cell, with the atoms held. Those are the states that were stable in r²SCAN or might become so, and the hybrid hasn't tested any other charge. The valence-band top is the perfect cell's highest level, moved by r²SCAN's step from its k-point to the true top, and the gap of 6.0 eV is HSE06's by our DFT code. These values leave out spin–orbit coupling, which hardly changes the ground state's gap.", "This Li has no valence electron left to give once the defect's charge is −1, so at +1 the further holes are on the host's atoms. Only the nearest neighbours are listed, so longer bonds may be left out.", "The remaining notes are on the crystal's structure and ground state.", "The gap in r²SCAN is typically 20 to 30% too narrow, by our tests."], "caution": "Some of these results are doubtful; see the notes after them.", "structure": {"cell": {"a": 11.859, "b": 6.515, "c": 5.451, "beta": 110.71}, "sites": [["Sr", "4i", 0.2798, 0, 0.8409], ["Hf", "2a", 0, 0, 0], ["Hf", "4h", 0, 0.2629, 0.5], ["O", "4i", 0.0961, 0, 0.4071], ["O", "4i", 0.3969, 0, 0.5445], ["O", "8j", 0.1027, 0.2169, 0.8912]], "relaxed_in": "r²SCAN", "starting_structure": "a calculated one from the Alexandria database"}, "values": {"host_band_gap_eV": 5.95, "stable_charges": [1, -1], "further_charges_may_be_stable": true, "transition_levels": [{"charges": "+1/-1", "above_valence_band_eV": 0.87, "below_conduction_band_eV": 5.08}]}, "ground_state": {"method": "r²SCAN", "program": "our DFT code", "energy_above_hull_meV_per_atom": 69, "magnetic_order": "none"}, "notes_on_the_results": {"notes": ["As the Fermi level rises through the gap, the defect's charge goes from +1 to −1. (+1/−1) lies 0.87 eV above the valence-band top and 5.08 eV below the conduction-band bottom. It takes more than one electron at once, but there the charge 0 lies 0.04 eV higher, so near that a negative U isn't shown.", "Counting from the valence-band top, the study from r²SCAN's energies, in the same gap, has (+1/0) unsettled at 0.22 eV; (0/−1) at 1.27 eV. That study's energy at a charge of 0 isn't plain r²SCAN's, whose self-interaction tends to spread a carrier. The trapped hole's energy is taken from its orbital, as calculated in the same structure without that carrier.", "At a charge of −1, it has 3 O at 2.00 to 2.03 Å, where Sr had 6 O at 2.46 to 2.63 Å (of which 3 O are now 3.52 to 3.67 Å away), and lies 1.0 Å off the site. At a charge of +1, it has 3 O at 1.90 to 2.33 Å, where Sr had 6 O at 2.46 to 2.63 Å (of which 3 O are now 3.24 to 3.60 Å away), and lies 0.8 Å off the site, and one O atom has moved 1.4 Å off its site, and two O have formed a bond of 1.51 Å.", "With self-interaction taken out, the study in r²SCAN traps a hole 1.27 eV from the valence-band top, at a charge of 0. Methods can differ by half an eV or more on such a carrier, even on one structure.", "HSE06 often makes so wide a gap too narrow, by a few tenths of an eV or, in the widest, by over 2 eV, so levels may lie further from one edge or both than is given, and one just inside the true gap may be missed."]}, "run_times": {"this_property": ["Our DFT code, r²SCAN single point (13 atoms, 48 k-points): 8 s on 4 vCPUs (Intel Xeon 6975P-C).", "Our DFT code, HSE06 single point with band energies (13 atoms, 30 k-points, bands at 5 k-points): 40 s on 16 vCPUs (AMD EPYC).", "Our DFT code, r²SCAN single point with band energies (13 atoms, 135 k-points, bands at 4 k-points): 20 s on 4 vCPUs (Intel Xeon 6975P-C).", "Our DFT code, r²SCAN DFPT Γ-point phonons, permittivity and Born charges with their ground state (13 atoms, 48 k-points, further k-points of its own for the field's response): 5 s on one H100 GPU.", "pydefect, finite-size charge corrections, 24 runs: 2 to 3 s each on 4 vCPUs (AMD EPYC), summing to 64 s.", "Its runs, timed or not, include those on the perfect crystal, and the semilocal search for the defect's structures."]}}